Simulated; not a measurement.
{"formula": "La2CdB10O19", "space_group": "C2", "property": "relaxed structure and formation energy", "method": {"name": "r²SCAN", "program": "dft", "known_error": "On oxides and halides in our tests, it missed measured formation enthalpies by 0.07 eV per atom and volumes by 1% on average. Its competing phases and elements may have used any of our builds. Put on one zero, their energies agreed within 0.13 meV per atom in nine of ten, but about one magnetic run in fifty ended in another state."}, "notes": ["A learned potential took the relaxation's first steps, and DFT finished it. No distortion of lower symmetry was looked for, except any that an order of spins or orbitals brings, so the crystal may be unstable against one.", "The hull is built from a list of measured and predicted phases of these elements, in the same method. Most of those were relaxed by a learned potential and then loosely by DFT, which in a few left the potential's cell as it was.", "A label such as B1 counts that element's sites, in the structure's order.", "Our list of phases has no other structure of this formula, so none was compared.", "The gap in r²SCAN is typically 20 to 30% too narrow, by our tests."], "structure": {"cell": {"a": 11.077, "b": 6.566, "c": 9.066, "beta": 91.43}, "sites": [["La", "4c", 0.1637, 0, 0.6387], ["Cd", "2a", 0, 0.1902, 0], ["B", "4c", 0.0367, 0.6764, 0.3354], ["B", "4c", 0.0653, 0.3081, 0.3721], ["B", "4c", 0.1169, 0.4386, 0.7717], ["B", "4c", 0.1707, 0.9885, 0.288], ["B", "4c", 0.2337, 0.9784, 0.0237], ["O", "2b", 0, 0.2353, 0.5], ["O", "4c", 0.0187, 0.2894, 0.755], ["O", "4c", 0.0687, 0.8768, 0.3609], ["O", "4c", 0.0748, 0.6445, 0.7238], ["O", "4c", 0.1088, 0.5224, 0.3853], ["O", "4c", 0.1451, 0.0042, 0.1294], ["O", "4c", 0.1488, 0.4426, 0.9292], ["O", "4c", 0.1755, 0.188, 0.3606], ["O", "4c", 0.1991, 0.9965, 0.8825], ["O", "4c", 0.219, 0.3758, 0.6829]], "relaxed_in": "r²SCAN", "before_relaxation": {"source": "a guess, made by putting other elements into another crystal's structure, and relaxing or resizing it with learned potentials", "space_group": "C2", "cell": {"a": 11.092, "b": 6.576, "c": 9.069, "beta": 91.7}, "sites": [["La", "4c", 0.165, 0, 0.6378], ["Cd", "2a", 0, 0.1972, 0], ["B", "4c", 0.0348, 0.6759, 0.3359], ["B", "4c", 0.0643, 0.3077, 0.3714], ["B", "4c", 0.1194, 0.4375, 0.7701], ["B", "4c", 0.1682, 0.9873, 0.2869], ["B", "4c", 0.232, 0.9769, 0.0232], ["O", "2b", 0, 0.2356, 0.5], ["O", "4c", 0.0211, 0.2886, 0.7543], ["O", "4c", 0.0666, 0.8766, 0.3599], ["O", "4c", 0.0779, 0.6423, 0.7195], ["O", "4c", 0.1083, 0.5221, 0.3833], ["O", "4c", 0.1427, 0.0021, 0.1279], ["O", "4c", 0.1508, 0.4422, 0.9277], ["O", "4c", 0.174, 0.1872, 0.3588], ["O", "4c", 0.1992, 0.9941, 0.8814], ["O", "4c", 0.2218, 0.3741, 0.6827]]}}, "values": {"formation_energy_eV_per_atom": -2.779, "energy_above_hull_meV_per_atom": 0, "cohesive_energy_eV_per_atom": 6.68, "band_gap_eV": 5.36, "gap_is_direct": false, "least_direct_gap_eV": 5.39, "density_g_per_cm3": 4.04, "volume_Å3_per_atom": 10.3, "magnetic_order": "none", "dimensions_of_bonding": 3, "is_polar": true, "nearest_neighbours_Å": {"B–O": 1.33, "La–O": 2.24, "Cd–O": 2.31}, "neighbours": {"La": "10 O (1 at 2.24 and 9 at 2.54 to 2.82 Å) [1 more O at 3.32 Å]", "Cd": "8 O (6 at 2.31 to 2.44 and 2 at 2.78 Å)", "B1 and B5": "3 O at 1.33 to 1.40 Å", "B2, B3 and B4": "4 O at 1.45 to 1.51 Å", "O1, O3 and O8": "2 B at 1.38 to 1.51 Å (120 to 142° apart) and 2 La at 2.67 to 2.82 Å", "O2": "2 B at 1.47 Å (119° apart), 1 Cd at 2.33 Å and 1 La at 2.72 Å", "O4, O5 and O10": "2 B at 1.35 to 1.49 Å (115 to 122° apart) and 1 La at 2.54 to 2.66 Å", "O6 and O7": "2 B at 1.38 to 1.46 Å (121 to 123° apart) and 1 Cd at 2.31 to 2.44 Å", "O9": "1 B at 1.33 Å, 1 La at 2.24 Å and 1 Cd at 2.78 Å"}, "shortest_distances_of_other_pairs_Å": {"Cd–B": 2.94, "La–B": 3.09, "La–Cd": 3.98}, "lowest_mixture_of_other_formulas": [{"formula": "LaCdB5O10", "space_group": "P2_1/c", "share_of_atoms": 0.531, "formation_energy_eV_per_atom": -2.708, "structure_is_from": "the Materials Project"}, {"formula": "LaB5O9", "space_group": "P2_1/c", "share_of_atoms": 0.469, "formation_energy_eV_per_atom": -2.86, "structure_is_from": "the Materials Project"}], "energy_above_that_mixture_meV_per_atom": 0}, "notes_on_the_results": {"notes": ["Through its 10 O, La shares a face with 1 La, edges with 1 Cd and 6 B, and corners with 2 La and 7 B. Through its 8 O, Cd shares edges with 2 La and 4 B, and corners with 6 B. Through its 3 to 4 O, each B shares edges with 0 to 3 La and 0 to 1 Cd, and corners with 0 to 3 La, 0 to 1 Cd and 2 to 4 B (B–O–B 115 to 142°).", "The formation energy is relative to double hcp La, hcp Cd, α-rhombohedral B and O₂ molecules.", "The relaxed crystal is itself among the listed phases, one built by analogy with a form of CaLa₂B₁₀O₁₉.", "No moments survive from a start with parallel spins.", "The band gap is indirect, from the zone-boundary point k = (1, 0, 0) to Γ. The least direct gap lies at Γ. Here k is in the reciprocal axes of the conventional cell."]}, "run_times": {"relaxation_and_ground_state": ["The learned potential PET-MAD, first guess at the structure, which DFT may not use (32 atoms): 17 s on 4 vCPUs (AMD EPYC).", "r²SCAN single point, 2 runs (32 atoms): 8 s (36 k-points, spin-polarised) and 19 s (120 k-points) on 16 vCPUs.", "r²SCAN relaxation (32 atoms, 36 k-points, 6 steps): 8 s on 16 vCPUs (AMD EPYC).", "r²SCAN single point with band energies, 2 runs (32 atoms, 36 k-points): 14 s (bands at 10 k-points) and 26 s (bands at 73 k-points) on 16 vCPUs (Intel Xeon).", "Together these used 21 vCPU-minutes."]}}